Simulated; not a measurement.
{"formula": "Fe2CoGa", "space_group": "F-43m", "property": "formation and cohesive energy", "units": {"formation energy": "eV per atom", "cohesive energy": "eV per atom"}, "notes": ["These energies are for 0 K, without zero-point motion, and without spin–orbit coupling unless their method names it.", "The starting structure is a calculated one from the Materials Project, with 4 atoms in the primitive cell.", "Each ground state has the lowest of a few collinear magnetic orders, which needn't be the real crystal's.", "A method without structure_from relaxed the crystal itself. Its time sums all of its runs on this crystal, with any search of magnetic orders. A method with structure_from starts from that ground state, whose runs its time leaves out, and so does one with relaxed_again_from, which then relaxes the crystal by its own method. Runs on elements and free atoms, which many crystals share, are mostly left out too. Machines differ, so like runs' times can differ severalfold. K-points are counted before symmetry."], "calculated": {"learned potentials": [{"method": "MACE-MPA-0 (a learned potential that was trained on PBE), at its own relaxed structure and not DFT's", "program": "UPET 0.3.1; MACE 0.3.16; ASE 3.30", "values": {"formation energy": -0.161}, "vCPU_hours": 0.69, "longest_run": "The learned potentials MACE-MPA-0, PET-MAD, PET-OMat and PET-OMATPES, relaxation in each (21 atoms): 51 s on 4 vCPUs (AMD EPYC)", "time_is_shared_with": ["PET-OMATPES", "PET-OMat"]}, {"method": "PET-OMat (a learned potential that was trained on PBE), at its own relaxed structure and not DFT's", "program": "UPET 0.3.1; MACE 0.3.16; ASE 3.30", "values": {"formation energy": -0.142}, "vCPU_hours": 0.69, "longest_run": "The learned potentials MACE-MPA-0, PET-MAD, PET-OMat and PET-OMATPES, relaxation in each (21 atoms): 51 s on 4 vCPUs (AMD EPYC)", "time_is_shared_with": ["PET-OMATPES", "MACE-MPA-0"]}, {"method": "PET-OMATPES (a learned potential that was trained on r²SCAN), at its own relaxed structure and not DFT's", "program": "UPET 0.3.1; MACE 0.3.16; ASE 3.30", "values": {"formation energy": -0.136}, "vCPU_hours": 0.69, "longest_run": "The learned potentials MACE-MPA-0, PET-MAD, PET-OMat and PET-OMATPES, relaxation in each (21 atoms): 51 s on 4 vCPUs (AMD EPYC)", "time_is_shared_with": ["PET-OMat", "MACE-MPA-0"], "notes_on_the_results": {"notes": ["In our tests against r²SCAN, PET-OMATPES's formation energies were typically 0.1 eV too high for each Fe (with a scatter of 0.15) and 0.1 eV too low for each Co (with a scatter of 0.1)."]}}], "the local density approximation": [{"method": "LDA", "program": "our DFT code", "notes": ["Its PAW files were made for PBE, and in tests two programs' LDA formation energies typically differed by 0.01 eV per atom, and by 0.02 in oxides."], "values": {"formation energy": -0.102}, "magnetic_order": "ferromagnetic", "vCPU_hours": 0.89, "longest_run": "Our DFT code, LDA single point (8 atoms, 512 k-points, spin-polarised, light settings): 72 s on 4 vCPUs (Intel Xeon)"}], "GGAs": [{"method": "AM05", "program": "VASP 6.6.1", "values": {"formation energy": -0.155}, "magnetic_order": "ferromagnetic", "notes_on_the_results": {"notes": ["Its formation energy is from hcp Fe (space group P6_3/mmc, antiferromagnetic in AM05, unlike the real metal; AM05 puts this form 46 meV per atom lower than bcc Fe), ferromagnetic hcp Co (space group P6_3/mmc) and α-Ga (space group Cmce)."]}}, {"method": "BLYP", "program": "our DFT code", "values": {"formation energy": -0.059}, "magnetic_order": "ferromagnetic", "vCPU_hours": 0.6, "longest_run": "Our DFT code, BLYP single point (4 atoms, 9×9×9 k-mesh, spin-polarised, light settings): 79 s on 4 vCPUs (Intel Xeon)"}, {"method": "PBE", "program": "VASP 6.6.1", "values": {"formation energy": -0.14}, "magnetic_order": "ferromagnetic"}, {"method": "PBE", "program": "our DFT code", "values": {"formation energy": -0.142}, "magnetic_order": "ferromagnetic", "vCPU_hours": 2.3, "longest_run": "Our DFT code, PBE single point (16 atoms, 216 k-points, spin-polarised, light settings): 6.0 min on 16 vCPUs (Intel Xeon)"}, {"method": "PBEsol", "program": "our DFT code", "values": {"formation energy": -0.153}, "magnetic_order": "ferromagnetic", "vCPU_hours": 1.3, "longest_run": "Our DFT code, PBEsol single point (8 atoms, 512 k-points, spin-polarised, light settings): 5.6 min on 4 vCPUs (AMD EPYC)", "notes_on_the_results": {"notes": ["Its formation energy is from hcp Fe (space group P6_3/mmc, antiferromagnetic in PBEsol, unlike the real metal; PBEsol puts this form 37 meV per atom lower than bcc Fe), ferromagnetic hcp Co (space group P6_3/mmc) and α-Ga (space group Cmce)."]}}, {"method": "PBEsol", "program": "VASP 6.6.1", "values": {"formation energy": -0.151}, "magnetic_order": "ferromagnetic", "notes_on_the_results": {"notes": ["Its formation energy is from hcp Fe (space group P6_3/mmc, antiferromagnetic in PBEsol, unlike the real metal; PBEsol puts this form 36 meV per atom lower than bcc Fe), ferromagnetic hcp Co (space group P6_3/mmc) and α-Ga (space group Cmce)."]}}, {"method": "revPBE", "program": "our DFT code", "values": {"formation energy": -0.134}, "magnetic_order": "ferromagnetic", "vCPU_hours": 0.53, "longest_run": "Our DFT code, revPBE single point (16 atoms, 216 k-points, spin-polarised, light settings): 64 s on 4 vCPUs (Intel Xeon)"}, {"method": "RPBE", "program": "our DFT code", "values": {"formation energy": -0.13}, "magnetic_order": "ferromagnetic", "vCPU_hours": 0.6, "longest_run": "Our DFT code, RPBE single point (16 atoms, 216 k-points, spin-polarised, light settings): 66 s on 4 vCPUs (Intel Xeon)"}], "GGAs with dispersion forces": [{"method": "BEEF-vdW", "program": "VASP 6.6.1", "values": {"formation energy": -0.127}, "magnetic_order": "ferromagnetic"}, {"method": "optB88-vdW", "program": "VASP 6.6.1", "values": {"formation energy": -0.119}, "magnetic_order": "ferromagnetic"}, {"method": "PBE+D3", "program": "our DFT code", "values": {"formation energy": -0.178}, "magnetic_order": "ferromagnetic", "vCPU_hours": 1.3, "longest_run": "Our DFT code, PBE+D3 single point (8 atoms, 432 k-points, spin-polarised, light settings): 4.0 min on 4 vCPUs (Intel Xeon)"}, {"method": "rev-vdW-DF2", "program": "VASP 6.6.1", "values": {"formation energy": -0.136}, "magnetic_order": "ferromagnetic"}, {"method": "revPBE+D3", "program": "our DFT code", "values": {"formation energy": -0.199}, "magnetic_order": "ferromagnetic", "vCPU_hours": 1.5, "longest_run": "Our DFT code, revPBE+D3 single point (8 atoms, 512 k-points, spin-polarised, light settings): 5.3 min on 4 vCPUs (Intel Xeon)"}, {"method": "rVV10", "program": "VASP 6.6.1", "values": {"formation energy": -0.111}, "magnetic_order": "ferromagnetic"}, {"method": "vdW-DF-cx", "program": "VASP 6.6.1", "values": {"formation energy": -0.158}, "magnetic_order": "ferromagnetic"}, {"method": "vdW-DF2", "program": "VASP 6.6.1", "values": {"formation energy": -0.025}, "magnetic_order": "ferromagnetic"}, {"method": "vdW-DF3-opt2", "program": "VASP 6.6.1", "values": {"formation energy": -0.138}, "magnetic_order": "ferromagnetic"}, {"method": "BEEF-vdW, with its ensemble's spread", "program": "VASP 6.6.1", "relaxed_again_from": "r²SCAN", "magnetic_order_of_its_ground_state": "ferromagnetic", "uncertainty_of_the_calculation": {"formation energy": 0.06}, "values": {"formation energy": -0.127}}], "meta-GGAs": [{"method": "LAK", "program": "VASP 6.6.1", "values": {"formation energy": -0.036}, "magnetic_order": "ferromagnetic"}, {"method": "MS2", "program": "VASP 6.6.1", "notes": ["In our tests on magnetic metals, MS2's runs in VASP on one structure settled in states up to 0.17 eV per atom apart."], "values": {"formation energy": -0.144}, "magnetic_order": "antiferromagnetic", "notes_on_the_results": {"notes": ["Its formation energy is from ferromagnetic bcc Fe (space group Im-3m), ferromagnetic fcc Co (space group Fm-3m, not its usual form) and α-Ga (space group Cmce)."]}}, {"method": "OFR2", "program": "VASP 6.6.1", "notes": ["In our tests this functional took one or more elements, which it isn't run on, to energies that seem too low by over 0.1 eV per atom. A compound could do the same."], "values": {"formation energy": -0.147}, "magnetic_order": "ferromagnetic"}, {"method": "revTPSS", "program": "VASP 6.6.1", "notes": ["In our tests this functional took one or more elements, which it isn't run on, to energies that seem too low by over 0.1 eV per atom. A compound could do the same."], "values": {"formation energy": -0.193}, "magnetic_order": "ferromagnetic"}, {"method": "r²SCAN", "program": "our DFT code", "values": {"formation energy": -0.12, "cohesive energy": 4.34}, "magnetic_order": "ferromagnetic", "vCPU_hours": 1.3, "longest_run": "Our DFT code, r²SCAN single point (8 atoms, 432 k-points, spin-polarised, light settings): 2.5 min on 4 vCPUs (Intel Xeon)", "notes_on_the_results": {"notes": ["Its formation energy is from ferromagnetic bcc Fe (space group Im-3m), ferromagnetic fcc Co (space group Fm-3m, lower in r²SCAN than its usual form) and α-Ga (space group Cmce)."]}}, {"method": "r²SCAN", "program": "VASP 6.6.1", "values": {"formation energy": -0.119, "cohesive energy": 4.34}, "magnetic_order": "ferromagnetic", "notes_on_the_results": {"notes": ["Its formation energy is from ferromagnetic bcc Fe (space group Im-3m), ferromagnetic fcc Co (space group Fm-3m, lower in r²SCAN than its usual form) and α-Ga (space group Cmce)."]}}, {"method": "r²SCAN+D3", "program": "our DFT code", "values": {"formation energy": -0.138}, "magnetic_order": "ferromagnetic", "vCPU_hours": 1.7, "longest_run": "Our DFT code, r²SCAN+D3 single point (8 atoms, 432 k-points, spin-polarised, light settings): 4.5 min on 4 vCPUs (Intel Xeon)"}, {"method": "r²SCAN+D4", "program": "our DFT code", "values": {"formation energy": -0.134}, "magnetic_order": "ferromagnetic", "vCPU_hours": 1.6, "longest_run": "Our DFT code, r²SCAN+D4 single point (8 atoms, 432 k-points, spin-polarised, light settings): 4.5 min on 4 vCPUs (Intel Xeon)"}, {"method": "r²SCAN+rVV10", "program": "our DFT code", "values": {"formation energy": -0.132, "cohesive energy": 4.6}, "magnetic_order": "ferromagnetic", "vCPU_hours": 1.4, "longest_run": "Our DFT code, r²SCAN+rVV10 single point (8 atoms, 432 k-points, spin-polarised, light settings): 2.7 min on 4 vCPUs (Intel Xeon)", "notes_on_the_results": {"notes": ["Its formation energy is from ferromagnetic bcc Fe (space group Im-3m), ferromagnetic fcc Co (space group Fm-3m, lower in r²SCAN+rVV10 than its usual form) and α-Ga (space group Cmce)."]}}], "hybrid functionals": [{"method": "B3LYP", "program": "our DFT code", "values": {"formation energy": -0.032}, "magnetic_order": "ferromagnetic", "vCPU_hours": 18, "longest_run": "Our DFT code, B3LYP relaxation (8 atoms, 256 k-points, spin-polarised, 7 steps): 22 min on 16 vCPUs (AMD EPYC)"}, {"method": "HSE06", "program": "our DFT code", "values": {"formation energy": -0.093}, "magnetic_order": "antiferromagnetic", "vCPU_hours": 11, "longest_run": "Our DFT code, HSE06 relaxation (8 atoms, 256 k-points, spin-polarised, 8 steps): 18 min on 16 vCPUs (AMD EPYC)", "notes_on_the_results": {"notes": ["Its relaxed structure has space group R3m."]}}, {"method": "HSE06+D3", "program": "our DFT code", "values": {"formation energy": -0.122}, "magnetic_order": "ferromagnetic", "vCPU_hours": 8.1, "longest_run": "Our DFT code, HSE06+D3 relaxation (8 atoms, 256 k-points, spin-polarised, 7 steps): 13 min on 16 vCPUs (AMD EPYC)"}, {"method": "HSEsol", "program": "our DFT code", "values": {"formation energy": -0.1}, "magnetic_order": "ferromagnetic", "vCPU_hours": 9.6, "longest_run": "Our DFT code, HSEsol relaxation (8 atoms, 256 k-points, spin-polarised, 7 steps): 15 min on 16 vCPUs (AMD EPYC)"}, {"method": "PBE0", "program": "our DFT code", "values": {"formation energy": -0.099}, "magnetic_order": "antiferromagnetic", "vCPU_hours": 19, "longest_run": "Our DFT code, PBE0 relaxation (8 atoms, 256 k-points, spin-polarised, 8 steps): 29 min on 16 vCPUs (AMD EPYC)", "notes_on_the_results": {"notes": ["Its relaxed structure has space group R3m."]}}, {"method": "r²SCAN0", "program": "our DFT code", "values": {"formation energy": -0.132}, "magnetic_order": "antiferromagnetic, undecided", "vCPU_hours": 19, "longest_run": "Our DFT code, r²SCAN0 relaxation (8 atoms, 256 k-points, spin-polarised, 9 steps): 28 min on 16 vCPUs (AMD EPYC)", "notes_on_the_results": {"notes": ["Its relaxed structure has space group R3m.", "Its formation energy is from ferromagnetic bcc Fe (space group Im-3m), hcp Co (space group P6_3/mmc, antiferromagnetic in the lowest state that our search found in r²SCAN0, unlike the real metal) and α-Ga (space group Cmce)."]}}, {"method": "r²SCANh", "program": "our DFT code", "values": {"formation energy": -0.082}, "magnetic_order": "ferromagnetic", "vCPU_hours": 11, "longest_run": "Our DFT code, r²SCANh relaxation (8 atoms, 256 k-points, spin-polarised, 6 steps): 16 min on 16 vCPUs (Intel Xeon)"}], "the RPA": [{"method": "RPA", "program": "VASP 6.6.1", "structure_from": "r²SCAN", "magnetic_order_of_its_ground_state": "ferromagnetic", "qualified_as": {"formation energy": "from ferromagnetic hcp Co"}, "uncertainty_of_the_calculation": {"formation energy": 0.07, "cohesive energy": 0.35}, "notes": ["In our two tests on magnetic alloys the RPA was no surer than r²SCAN.", "The RPA's orbitals, r²SCAN's and not PBEsol's, were chosen here partly because they matched measured energies and volumes slightly better, in tests that may have included this crystal."], "values": {"formation energy": -0.2, "cohesive energy": 4.05}}]}, "without_a_value": [{"methods": ["optB86b-vdW in VASP"], "why": "It ran, and gave no value of this that we count. Its report says: Elemental Fe couldn't be calculated in optB86b-vdW, so there is no formation energy."}, {"methods": ["PBE+U in our DFT code"], "why": "Our set-up doesn't run it: PBE+U's Hubbard U and elements' energies were fitted to oxides, and don't hold in an alloy."}, {"methods": ["SCAN in VASP"], "why": "Our set-up doesn't run it."}, {"methods": ["r²SCAN-L in VASP"], "why": "It gave no result. The electrons did not reach self-consistency."}, {"methods": ["AFQMC on cohesion, on r²SCAN in our DFT code"], "why": "Our set-up doesn't run it: As it's set up here, AFQMC walks closed shells at one k-point, so it takes only an insulator without moments, and this crystal isn't one."}, {"methods": ["diffusion Monte Carlo on cohesion, on r²SCAN in our DFT code"], "why": "Our set-up doesn't run it: As it's set up here, diffusion Monte Carlo takes only an insulator without moments, and this crystal isn't one."}]}